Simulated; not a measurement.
{"formula": "CrSbSe2", "space_group": "R-3m", "property": "optical response and colour of a metal", "method": {"name": "r²SCAN", "program": "dft", "known_error": "In our tests on 21 metals, its reflectance near 633 nm missed the measured one by 4 percentage points in the median, but by 19 to 28 in copper, TiN and AuAl₂, and in an earlier test by 38 in VN."}, "notes": ["The spectrum is that of independent particles, without local fields or spin–orbit coupling. The free electrons' damping isn't calculated, but taken as 0.1 eV. The transitions between bands are smeared by 0.1 eV, and their lifetimes, which would smooth peaks and dips, are left out.", "A reflectance is a flat surface's at normal incidence, and the colour is that of its mirror reflection in daylight. They and ε are means over polarisations. The film is free-standing and has that mean ε, and the sunlight is AM1.5G. The sphere is far smaller than the wavelength, and a value for a range is a mean over photon energy. The dip is the lowest clear local minimum from 390 to 750 nm, and its place is only rough.", "These are the figures of the magnetic order that is given, and can change much with that order. The plasma energy and colour can be far off if the moments are false.", "The lowest plasmon is taken as the first energy at which ε₁ rises through zero with an ε₂ under 2, or under 5 if that zero is sharp. The strongest peak of energy loss can lie far higher. Over 8 eV ε₁ often grazes zero, so the plasmon can be many eV wide, and another zero could have counted. Its energy hasn't been tested against measurement.", "The remaining notes are on the crystal's structure and ground state.", "Without a U, r²SCAN can turn an insulating sulfide or selenide with moments into a metal, as r²SCAN did GaV₄S₈ in our tests, though most such metals had no gap in HSE06 either.", "r²SCAN can give a metal moments that are too large, or that the real one lacks, and can choose the wrong order."], "caution": "The crystal's structure or ground state is in some doubt; see the notes after the results.", "structure": {"cell": {"a": 3.62, "c": 25.3}, "sites": [["Cr", "3a", 0, 0, 0], ["Sb", "3b", 0, 0, 0.5], ["Se", "6c", 0, 0, 0.388]], "relaxed_in": "r²SCAN", "starting_structure": "a calculated one from the Alexandria database"}, "values": {"unscreened_plasma_energy_of_free_electrons_eV": 4.43, "least_unscreened_plasma_energy_over_polarisations_eV": 1.4, "polarisation_of_plasmon_and_onset": "across c", "lowest_plasmon_eV": 18.9, "interband_onset_eV": 0.63, "reflectance_percent": {"450 nm": 43, "550 nm": 47, "633 nm": 49, "650 nm": 48}, "permittivity_at_633_nm": {"ε1": 7.5, "ε2": 18}, "dip_in_reflectance": {"wavelength_nm": 470, "reflectance_percent": 42}, "interband_ε2": {"0.5 eV": 0.45, "0.75 eV": 2.5, "1 eV": 5.8, "1.25 eV": 9.6, "1.5 eV": 11, "2 eV": 18, "3 eV": 13, "5 eV": 6.8}, "colour_CIELAB": {"L*": 74, "a*": 0, "b*": 5, "C*": 5}, "sunlight_absorbed_by_an_opaque_piece_percent": 50, "daylight_through_a_10_nm_film_percent": 27, "width_of_hyperbolic_range_eV": 0.68, "absorption_of_a_small_sphere_in_water_um2_per_um3": {"400 to 700 nm": 17, "700 to 1350 nm": 8.2}, "mean_interband_ε2_from_800_to_2500_nm": 6.0}, "ground_state": {"method": "r²SCAN", "program": "dft", "energy_above_hull_meV_per_atom": 91, "magnetic_order": "antiferromagnetic", "kind_of_order_is_decided_in_this_method": false}, "notes_on_the_results": {"notes": ["The free electrons' plasma energy is 4.43 eV (5.3 across c and 1.4 along c). The plasmon is given for light polarised across c, where the crystal conducts best. That polarisation's ε₁ first rises through zero at 1.41 eV, but with an ε₂ of 10 that is too damped to count as a plasmon. The lowest zero that is sharp, or has little loss, is the plasmon at 18.90 eV.", "Up to 8 eV, the mean ε₂ of the transitions between bands has a local peak of 18 at 2.0 eV. For light polarised across c, the ε₂ of the transitions between bands first reaches 1 at 0.63 eV. A clear window, in which it stays under 1 just above the plasmon, is looked for only where the plasmon lies under 5 eV.", "At 633 nm, depending on the polarisation, it reflects 46% across c and 53% along c, a contrast of 7 points.", "Between 0.5 and 5 eV, a small sphere of it in water absorbs with its most prominent peak at 1.35 eV, where its cross-section for each volume is 9.5 μm² per μm³ and ε is −0.89 + 10i for the polarisation that absorbs most. By 5 eV that cross-section has risen further, to 84. The sphere's plasmon needs ε₁ near −3.5 and a small ε₂.", "From 0.36 eV to 1.04 eV the crystal is hyperbolic: ε₁ is negative for one polarisation and positive for another, and in both larger in size than ε₂. The loss matters least at 0.60 eV, where ε is −61 + 14i across c and 19 + 1.6i along c. Its lower end is set by the positive ε₁, and just beyond it ε is 4.6 + 5.2i along c. Its upper end is set by the negative ε₁, and just beyond it ε is −8.2 + 8.2i across c.", "The remaining notes are on the crystal's structure and ground state.", "The magnetic order is undecided, since the lowest states are too close to rank with confidence."]}, "run_times": {"this_property": ["r²SCAN single point with independent-particle optics (8 atoms, 1,600 k-points, 127 bands, k·p interpolation between the k-points, spin-polarised): 89 s on 16 vCPUs (AMD EPYC)."]}}